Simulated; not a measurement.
{"formula": "CsReBrCl3", "space_group": "Ama2", "property": "spin–orbit splittings at the band edges", "method": {"name": "r²SCAN with spin–orbit coupling", "program": "dft", "known_error": "In our tests on 11 semiconductors with no atom heavier than tellurium, r²SCAN's split-off energies were typically 5% under the measured ones (in Carrier and Wei, arXiv:cond-mat/0403409), while its gaps are usually too narrow, and its spin splittings have had only one test against measurement (Sakano et al., arXiv:1205.3005)."}, "notes": ["The bands, and so the gap, were made self-consistent with spin–orbit coupling, with no atom moved.", "Coordinates of k are in the reciprocal axes of the conventional cell.", "The remaining notes are on the crystal's structure and ground state.", "The gap of a halide in r²SCAN+rVV10 is typically 25 to 35% too narrow, by our tests."], "caution": "Some of these results are doubtful; see the notes after them.", "values": {"r²SCAN_gap_without_the_coupling_eV": 1.32, "r²SCAN_gap_with_the_coupling_eV": 1.27, "valence_top_at": "near k = (0.08, 0, 0)", "conduction_bottom_at": "zone-boundary point k = (0, 1, 0)", "valence_spin_splitting_meV": 5, "valence_spin_splitting_coefficient_α_eV_Å": 0.05, "conduction_spin_splitting_meV": 0, "conduction_spin_splitting_coefficient_α_eV_Å": "under 0.05"}, "structure": {"cell": {"a": 10.782, "b": 14.171, "c": 14.029}, "sites": [["Cs", "4a", 0, 0, 0], ["Cs", "4b", 0.25, 0.0974, 0.3905], ["Cs", "4b", 0.25, 0.3201, 0.1132], ["Re", "4b", 0.25, 0.1418, 0.7741], ["Re", "8c", 0.1366, 0.283, 0.7266], ["Br", "4b", 0.25, 0.4336, 0.6772], ["Br", "8c", 0.013, 0.1371, 0.7762], ["Cl", "4b", 0.25, 0.0609, 0.6307], ["Cl", "4b", 0.25, 0.1617, 0.9383], ["Cl", "4b", 0.25, 0.468, 0.3353], ["Cl", "8c", 0.0736, 0.1346, 0.1965], ["Cl", "8c", 0.0999, 0.3507, 0.8757], ["Cl", "8c", 0.1008, 0.2475, 0.5676]], "relaxed_in": "r²SCAN+rVV10", "starting_structure": "a calculated one from the Materials Project"}, "ground_state": {"method": "r²SCAN+rVV10", "program": "dft", "energy_above_hull_meV_per_atom": 57, "magnetic_order": "none"}, "notes_on_the_results": {"notes": ["Without the coupling, the valence edge at Γ has three levels within 69 meV. With it, the second pair of levels there lies 65 meV lower than the first, and the third 178 meV lower. The closest fit to one threefold level has a split-off energy of 136 meV. That doesn't count as a value, since without the coupling another level lies only 85 meV beyond them, and may be among those pairs.", "Without the coupling, the conduction edge isn't a threefold level that lies clear of the other bands, so it gets no split-off energy.", "Spins at the valence edge: the band's two branches lie 5.0 meV apart. The edge lies 0.049 Å⁻¹ from Γ, where time reversal makes them meet, and 1.0 meV higher than the band there. Near Γ they part by 2αk, with a linear coefficient α of 0.05 eV Å along [1 0 0], under 0.05 along [0 1 0], and next to nothing at right angles to both. The spins keep mostly to one axis, along [0 1 0]. Their component along it makes up 92% of their squared length, with each direction of k weighted by its splitting squared. But the spin–orbit field that splits the branches keeps less to one axis than the spins do, since they follow it more fully along some axes than along others. The field's share, which is the largest α² over the sum of α² along α's three principal axes, is 84%, and counts as the overall share. Rashba's pattern makes up 23% of the spins' squared length, with the same weights.", "Spins at the conduction edge: the band's two branches lie within 1 meV of each other. Near the zone-boundary point k = (0, 1, 0) they have no splitting that is linear in k, or one with a coefficient under 0.05 eV Å. The fit gives about 0.005, which is too small to be resolved here."]}, "run_times": {"this_property": ["r²SCAN single point (36 atoms, 16 k-points): 41 s on 4 vCPUs (AMD EPYC).", "r²SCAN single point (36 atoms, 36 k-points): 21 s on 16 vCPUs (AMD EPYC).", "r²SCAN single point with band energies, 2 runs (36 atoms, 16 k-points): 31 s (bands at 23 k-points) and 63 s (bands at 39 k-points) on 16 vCPUs (AMD EPYC).", "r²SCAN+SOC single point with band energies (36 atoms, 16 k-points, with a search for the band edges over many further k-points): 5.5 min on 16 vCPUs (AMD EPYC).", "Together these used 2.0 vCPU-hours."]}}